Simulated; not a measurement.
{"formula": "Na2PdSe2", "space_group": "Cmc2_1", "property": "Bader charges", "method": {"name": "r²SCAN, with Bader's analysis of the density", "program": "our DFT code", "known_error": "In our tests on over 100 crystals, our DFT code's and VASP's mean charges of an element differed by 0.01 e in the median, and by about 0.3 e at most, in perchlorates, where our DFT code's match a calculation with all the electrons."}, "notes": ["A Bader charge is not an oxidation state: in a salt it's usually smaller, and in an alloy it also counts how the atoms share the space.", "Our own script averages the atoms' charges, and gives any maximum of the density on a bond between two like atoms of a non-metal or metalloid to those atoms."], "structure": {"cell": {"a": 3.711, "b": 10.707, "c": 11.319}, "sites": [["Na", "4a", 0, 0.0634, 0], ["Na", "4a", 0, 0.3242, 0.2205], ["Pd", "4a", 0, 0.3648, 0.8788], ["Se", "4a", 0, 0.0468, 0.2592], ["Se", "4a", 0, 0.2225, 0.4998]], "relaxed_in": "r²SCAN", "starting_structure": "a calculated one from the Materials Project"}, "values": {"mean_charges_e": {"Na": 0.85, "Pd": 0.01, "Se": -0.85}, "mean_basin_volumes_Å3": {"Na": 9.9, "Pd": 23.3, "Se": 34.7}}, "ground_state": {"method": "r²SCAN", "program": "our DFT code", "energy_above_hull_meV_per_atom": 0, "magnetic_order": "none"}, "notes_on_the_results": {"notes": ["The remaining notes are on the crystal's structure and ground state.", "An estimate puts this formula's other structure higher. It rests on a stored DFT result in our DFT code's r²SCAN+rVV10, shifted by a fit to the scale of our DFT code's r²SCAN. Only the shift depends on a structure that a learned potential relaxed.", "At its size, the gap in r²SCAN is typically 20 to 40% too narrow, by our tests, and can be under half the real one."]}, "run_times": {"this_property": ["Our DFT code, r²SCAN single point with Bader charges (10 atoms, 180 k-points): 32 s on 4 vCPUs (AMD EPYC)."]}}